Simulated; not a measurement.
{"property": "XPS core-level shifts at a defect", "host": "monoclinic HfO₂", "formula": "HfO2", "space_group": "P2_1/c", "defect": "Ca on a site of Hf", "symbol": "Ca_Hf(-2)", "charge": -2, "series": ["Core-level shifts of the host's atoms around a guest on a site of Hf in monoclinic HfO₂"], "method": "Every value is calculated by DFT, and not measured, in the plane-wave PAW program VASP 6.6.1. The cell has 144 sites, on a lattice from r²SCAN in our DFT code, with one mean-value k-point, a cutoff of 410 eV and the PAW files Ca_sv, Hf_sv_GW and O. The start is the lowest state of this charge in an earlier search of many sites, shapes and spins, in r²SCAN and HSE06. Its relaxation is in the meta-GGA r²SCAN, as a closed shell. That state's bonds, charges and core levels are used to choose at most three atoms, within 5.5 Å of the defect. On that structure, r²SCAN, the screened hybrid HSE06 and the GGA PBEsol give each one's binding energy as the difference of two total energies (ΔSCF), without and with a whole core hole. Its electron leaves the cell, the valence electrons relax, and the atoms and the other core electrons are held. The hole has no spin, and there is no spin–orbit coupling. Such an energy holds a constant of the PAW file, so only its shift is given, from a reference in the same supercell. Our own code aligns each cell with the perfect one by its far atoms' core levels, and takes out the potential of a charged defect's images, as Kumagai and Oba's point charges (Phys. Rev. B 89, 195205) in the crystal's calculated static permittivity. Bader charges are from critic2, with the smooth valence density summed in the whole density's basins, so they can differ from all-electron ones. The warm-ups start from neutral atoms' density, which in a charged cell draws a harmless warning from VASP's mixer (BRMIX).", "definitions": "A positive shift is to a higher binding energy. It's that between two peaks of one sample, with one Fermi level, in the limit of few defects. A defect that moves the Fermi level also moves all the peaks together, which isn't counted. A charged defect's own potential is counted, with no screening by free carriers or by a nearby defect of the other sign. The initial-state part is from the Kohn–Sham core level in the ground state, and the screening part is the rest, which is negative where the electrons screen the hole better than at the reference. The final state is the one that an SCF with a closed shell reached, and there are no satellites, widths or intensities. Few atoms lie beside a dilute defect, so a shift doesn't show that its peak could be seen. A small v is a vacancy.", "lab_check": "This method missed its lab check, whose mark was a mean miss of 25%. On 36 shifts of a host's atom with one or two known bonds changed, r²SCAN's mean miss was 0.63 eV, or 56% of the measured shifts' mean size (59% in HSE06 and 52% in PBEsol). Of the 34 that were measured at 0.3 eV or more, it gave 33 the right sign and 1 almost no shift, but it gave the smaller shift of Si–H in silicon the wrong sign. All are lines of O, C, Si, Ge or As, so no metal's line was checked, and none was measured at a lone defect in a bulk crystal. They are of the same bond at a surface, at an interface or in a film, where its strain, screening and charge differ. Our shift was too large in 13 of the 14 where our defect was charged (mostly O–H), and too small in 15 of the 22 where it was neutral. On 6 shifts between two forms of a guest, mostly in heavily doped or implanted samples, r²SCAN's mean miss was 2.55 eV (89%), with every sign right. Most of that miss is from two shifts in SiO₂ between forms of opposite charge, which it made about 2.5 times too large.", "known_error": "In our tests in r²SCAN, a cell about twice as large moved 35 shifts at 16 charged defects by a mean 0.02 eV (1.5% of their mean size) and at most 0.08, and 12 shifts at 6 neutral ones by a mean 0.04 eV (6%) and at most 0.15, at a deep defect in silicon. A cutoff of 600 eV with harder PAW files for the light elements moved 20 shifts by a mean 0.01 eV (0.7%). Like atoms' core levels in the perfect cells differ by up to 0.04 eV, and mostly by under 0.01, so a shift of under 0.1 eV means little. Searching 61 defects again, with three times the random moves, found a lower state at 7 of their 183 stable charges (4%).", "notes": ["Ca's own line isn't given, as this defect is the reference for Ca's other forms in this crystal.", "In our tests on a few gas molecules, this PAW file for Hf, with its frozen core, made Hf 4f shifts from the HfO₂ molecule's line about 0.3 eV (19%) larger than all-electron ΔSCF's in PySCF."], "lines": [{"line": "O 1s", "atom": "O3", "which": "the O whose bonds the defect changes most, or one of several such, which is on or near a site of its own, 2.2 Å from the nearest part of the defect", "neighbours_in_r²SCAN": "2 Hf at 1.96 to 2.04 Å and 1 Ca at 2.21 Å", "Bader_charge_in_r²SCAN_e": -1.28, "against": "the line of O on the same kind of site in the perfect crystal", "shift_eV": {"r²SCAN": -1.04, "HSE06": -1.08, "PBEsol": -1.0}, "shift_from_the_mean_line_of_all_its_sites_eV": {"r²SCAN": -1.29, "HSE06": -1.34, "PBEsol": -1.24}, "agreement_between_methods": "The three methods agree on the sign. They span 0.08 eV, or 8% of their mean size.", "parts_in_r²SCAN_eV": {"initial_state": -1.06, "screening": 0.02}, "alignment_and_images_included_in_r²SCAN_eV": -0.42, "reference_sites_in_r²SCAN": [{"share": 0.5, "neighbours": "4 Hf at 2.14 to 2.25 Å", "Bader_charge_e": -1.35, "shift_from_the_mean_eV": 0.24}, {"is_this_atom's": true, "share": 0.5, "neighbours": "3 Hf at 2.04 to 2.14 Å", "Bader_charge_e": -1.29, "shift_from_the_mean_eV": -0.24}]}, {"line": "Hf 4f", "atom": "Hf9", "which": "of the Hf at and around the defect, the one with the largest initial-state shift, which is on or near a site of its own, 3.3 Å from the nearest part of the defect", "neighbours_in_r²SCAN": "7 O at 2.00 to 2.26 Å", "Bader_charge_in_r²SCAN_e": 2.63, "against": "the line of Hf in the perfect crystal", "shift_eV": {"r²SCAN": -0.6, "HSE06": -0.62, "PBEsol": -0.58}, "agreement_between_methods": "The three methods agree on the sign. They span 0.04 eV, or 7% of their mean size.", "parts_in_r²SCAN_eV": {"initial_state": -0.59, "screening": -0.01}, "alignment_and_images_included_in_r²SCAN_eV": -0.41, "reference_sites_in_r²SCAN": [{"neighbours": "7 O at 2.04 to 2.25 Å", "Bader_charge_e": 2.65}]}], "structure_in_r²SCAN": {"shape": "One Ca lies on a 7-fold site of Hf, with 7 O at 2.20 to 2.40 Å.", "largest_force_eV_per_Å": 0.02, "triplet_above_the_closed_shell_at_this_structure_and_k_point_eV": 4.68, "nearest_and_most_shifted_atoms": {"columns": "atom, x, y and z (Å from the defect's middle), Bader charge (e), and initial-state shift (eV; Hf 4f and O 1s) from its own site in the perfect crystal, or for one of the defect's own atoms from its reference", "rows": ["Ca1 0.000 0.000 0.000 +1.56 –", "O2 1.887 1.078 0.340 -1.28 -0.96", "O3 1.208 -1.693 -0.747 -1.28 -1.06", "O4 -0.721 1.528 -1.518 -1.34 -0.82", "O5 0.793 -0.724 2.057 -1.28 -0.86", "O6 -1.180 1.605 1.252 -1.34 -0.68", "O7 -1.681 -1.241 1.087 -1.35 -0.86", "O8 -1.208 -1.161 -1.718 -1.35 -0.81", "Hf9 2.453 0.385 2.172 +2.63 -0.59", "Hf10 -2.210 2.539 -0.433 +2.64 -0.41", "Hf11 -2.172 -2.603 -0.418 +2.65 -0.42", "Hf12 0.455 -2.202 -2.577 +2.63 -0.53", "Hf13 -2.623 0.374 2.177 +2.65 -0.43", "Hf14 -0.426 -2.181 2.616 +2.62 -0.55", "Hf15 -1.769 0.380 -3.029 +2.64 -0.42", "O16 -3.399 1.026 0.280 -1.29 -0.41"]}, "primitive_cell_Å": ["5.1136 0.0000 -0.0068", "0.0000 5.1816 0.0000", "-0.8647 0.0000 5.2237"], "supercell_matrix": [[-1, 2, -1], [1, 2, 1], [2, -1, -1]], "nearest_image_Å": 12.4}, "run_times": ["r²SCAN relaxation in VASP, with core levels and a triplet's single point (144 atoms): 676 s on 16 vCPUs (Intel Xeon).", "r²SCAN relaxation of the perfect cell in VASP, with core levels and Bader charges (144 atoms): 341 s on 16 vCPUs (AMD EPYC).", "r²SCAN single point in VASP, and its Bader charges in critic2, 2 runs (144 atoms): 248 to 274 s each on 16 vCPUs (AMD EPYC).", "r²SCAN single points without a core hole and with each, in VASP, from a semilocal warm-up, 3 runs (144 atoms): 580 to 891 s each on 16 vCPUs (AMD EPYC).", "HSE06 single point without a core hole, in VASP, from a semilocal warm-up, 2 runs (144 atoms): 1,096 to 1,364 s each on 16 vCPUs (AMD EPYC, Intel Xeon).", "HSE06 single point with a core hole, in VASP, from a semilocal warm-up, 5 runs (144 atoms): 1,254 to 2,087 s each on 16 vCPUs (AMD EPYC, Intel Xeon).", "PBEsol single points without a core hole and with each, in VASP, from a semilocal warm-up, 3 runs (144 atoms): 370 to 549 s each on 16 vCPUs (AMD EPYC).", "PBEsol single point without a core hole, in VASP, from a semilocal warm-up (144 atoms): 222 s on 16 vCPUs (AMD EPYC)."]}